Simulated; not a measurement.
{"formula": "Ba8RhP3Br4", "space_group": "R-3m", "property": "Bader charges", "method": {"name": "r²SCAN+rVV10, with Bader's analysis of the density", "program": "our DFT code", "known_error": "In our tests on over 100 crystals, our DFT code's and VASP's mean charges of an element differed by 0.01 e in the median, and by about 0.3 e at most, in perchlorates, where our DFT code's match a calculation with all the electrons."}, "notes": ["Sites are numbered by element in the order of the structure's list, and are given only where an element's atoms differ by 0.05 e or more.", "A Bader charge is not an oxidation state: in a salt it's usually smaller, and in an alloy it also counts how the atoms share the space.", "Our own script averages the atoms' charges, and gives any maximum of the density on a bond between two like atoms of a non-metal or metalloid to those atoms.", "The remaining notes are on the crystal's structure and ground state.", "In our tests on compounds of Rh, Ir, Pd, Pt or Au with oxygen or a halogen, the gap in r²SCAN+rVV10 was typically 30 to 50% narrower than HSE06's, which may itself be too wide."], "values": {"mean_charges_e": {"Ba": 1.33, "Rh": -1.6, "P": -1.87, "Br": -0.85}, "charges_of_unlike_sites_e": {"Ba1": 1.37, "Ba2": 1.31}, "mean_basin_volumes_Å3": {"Ba": 29.7, "Rh": 39.7, "P": 42.3, "Br": 43.4}}, "structure": {"cell": {"a": 9.244, "c": 23.436}, "sites": [["Ba", "6c", 0, 0, 0.261], ["Ba", "18h", 0.1637, 0.8363, 0.0703], ["Rh", "3a", 0, 0, 0], ["P", "9e", 0.5, 0, 0], ["Br", "3b", 0, 0, 0.5], ["Br", "9d", 0.5, 0, 0.5]], "relaxed_in": "r²SCAN+rVV10", "starting_structure": "a calculated one from the Alexandria database"}, "ground_state": {"method": "r²SCAN+rVV10", "program": "our DFT code", "energy_above_hull_meV_per_atom": 0, "magnetic_order": "none"}, "run_times": {"this_property": ["Our DFT code, r²SCAN+rVV10 single point with Bader charges (16 atoms, 4×4×4 k-mesh): 68 s on 4 vCPUs (Intel Xeon)."]}}